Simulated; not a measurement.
{"property": "adsorption energy", "adsorbate": "AlMe2Cl", "adsorbate_name": "chlorodimethylaluminium", "adsorbate_formula": "C2H6AlCl", "surface": "bare Re(0001)", "series": ["Adsorption of the methylaluminium chlorides on bare Re(0001), changing the number of Cl", "Adsorption of compounds of Al on bare Re(0001), changing the ligands", "Adsorption of AlMe2Cl on the close-packed faces of bare metals, changing the metal"], "definition": "The energy of the slab with one adsorbate, less those of the relaxed clean slab and the free adsorbate, so that a negative one means binding. It has no zero-point, thermal or spin–orbit term.", "method": "Plane-wave PAW DFT, with a dipole correction and Gaussian smearing of 0.2 eV, extrapolated to none. r²SCAN+rVV10 relaxed the slabs at a cutoff of 570 eV with a shifted 2×2 mesh, and their energies are single points with a Γ-centred 3×3 mesh. rev-vdW-DF2 and vdW-DF2 each relaxed the lowest structure and its references again, with no search of its own (so a looser form may be lower in it) and with the slab scaled to its own lattice, at 510 eV (570 for vdW-DF2). The free adsorbate is in a box, at Γ with 0.01 eV of smearing, relaxed from a conformer that the learned potential OrbMol chose. The DFT code's cutoffs are the middle of a smooth edge, and its single points have its search for lower electronic states. The slab's runs have no spin.", "slab": "The slab was cut from the bulk crystal, with 4 atomic layers. The lowest 2 are held at the bulk's places. Its cell has 64 Re, and one adsorbate on one side, which is 0.95 per nm².", "search": "The learned potential PET-MAD with D3 and another learned potential proposed poses from 240 starts and 48 further moves. DFT took a few steps in 12 trials, and went on to relax 5. The search was for the whole molecule, and didn't look for its reactions, whose products may lie much lower. Starts were put in contact, so a barrier may lie between the gas and a structure here.", "known_errors": "Against 16 measured energies of NH₃ and small organic molecules on Cu, Ag, Au and Pt, r²SCAN+rVV10 failed our check. It missed them by 0.22 eV on average (31% of their mean), always binding too strongly, and changes between like cases by 0.22 eV (42%). The other methods' errors in the energies were 11% in rev-vdW-DF2, 34% in vdW-DF2 and 55% in RPBE (4 cases). None of those adsorbates had Al or Cl. Against the RPA on its own structures, on Cu, Ru, Mo and TiN, r²SCAN+rVV10 bound molecules more strongly by 0.42 eV on average (44%, in 38 cases), and atoms and radicals by 0.45 eV (12%, in 17). rev-vdW-DF2 did so by 21% and 13%. In 70 random cases, two searches that were at least as thorough as this one differed by over 0.05 eV in five (by up to 1.2 eV, or about 50%), and in a sixth only one of them found a minimum with the molecule whole. So a lower structure is missed in a few per cent or more. In 25 cases, 1.3 to 2 times the area moved the energy by 0.02 eV on average (1%), and 0.19 at most. On ten metallic faces two more held layers moved CO's and O's energies by 0.06 eV on average (2%), and by 0.13 at most.", "notes": ["The energies count from a single molecule, but its vapour can be largely dimers or larger clusters, from which it would bind less strongly."], "adsorption_energy_eV": {"r²SCAN+rVV10": -2.24, "rev-vdW-DF2": -1.9, "vdW-DF2": -0.99}, "agreement": "The 3 functionals agree on the sign. They span 1.25 eV, or 56% of r²SCAN+rVV10's value.", "the_same_from_half_of_[AlMe2Cl]2_eV": {"r²SCAN+rVV10": -1.52, "rev-vdW-DF2": -1.26, "vdW-DF2": -0.46}, "lower_product_from_another_start": {"about": "So in r²SCAN+rVV10 the whole adsorbate is at best metastable. The barrier to this wasn't calculated and may be high, and other products may lie lower.", "binding": "It is split into C2H6Al (bonded to the surface's Re) and Cl (bonded to the surface's Re). Within the adsorbate 1 Al–Cl bond opened.", "energy_from_the_same_zero_eV": {"r²SCAN+rVV10": -2.37, "rev-vdW-DF2": -2.02, "vdW-DF2": -0.87}}, "log10_of_the_desorption_rate_per_s": {"about": "Only an estimate, which takes the binding energy for the barrier. Its prefactor of 1e16 per second is assumed, and could be off by two or three powers of ten. Each 0.1 eV of error in the energy is about another, and r²SCAN+rVV10 mostly binds too strongly, so the true rate is probably higher, and may lie outside the range. A reaction may come first.", "150 °C": {"r²SCAN+rVV10": -11, "range_over_the_functionals": [-11, 4]}, "300 °C": {"r²SCAN+rVV10": -4, "range_over_the_functionals": [-4, 7]}}, "in_r²SCAN+rVV10": {"geometry": {"about": "A bond here is a distance within 0.4 Å of the sum of two covalent radii, or 0.3 Å with H.", "binding": "Its Al is bonded to 3 Re of the surface; its Cl is bonded to 1 Re of the surface; 1 of its C is bonded to 1 Re of the surface.", "bonds_to_the_surface": {"adsorbate Al (which had bonds to 2 C and 1 Cl) to surface Re": {"ang": [2.6, 2.69, 2.79], "bond_index_ICOBI": [0.3, 0.31, 0.24]}, "adsorbate Cl (which had bonds to 1 Al) to surface Re": {"ang": [2.6], "bond_index_ICOBI": [0.25]}, "adsorbate C (which had bonds to 1 Al and 3 H) to surface Re": {"ang": [2.42], "bond_index_ICOBI": [0.32]}}, "height_of_its_lowest_Al_over_the_outermost_Re_ang": 2.19, "its_most_changed_bonds_free_and_adsorbed_ang": {"Al–C": [[1.937, 2.108], [1.937, 1.962]], "Al–Cl": [[2.112, 2.259]], "C–H": [[1.093, 1.114], [1.094, 1.09], [1.091, 1.093], [1.094, 1.096]]}, "angles_free_and_adsorbed_deg": {"at its bonded Al": [[116.4, 116.5, 127.1], [102.5, 109.6, 110.4]]}, "largest_move_in_the_slab_but_for_H_ang": {"Re": 0.14}, "shortest_distance_to_its_periodic_images_ang": 5.85}, "parts_of_the_energy_eV": {"straining_the_slab": 0.21, "straining_the_adsorbate": 1.47, "between_its_periodic_images_without_the_slab": -0.01, "joining_the_two_in_those_shapes": -3.91}, "rVV10's_term_within_the_whole_eV": -0.59, "bader_charges_e": {"net_on_the_adsorbate's_atoms": 0.21, "at_its_closest_bonds_before_and_after": {"adsorbate Al (which had bonds to 2 C and 1 Cl)": [2.36, 2.29], "adsorbate Cl (which had bonds to 1 Al)": [-0.85, -0.75], "adsorbate C (which had bonds to 1 Al and 3 H)": [-0.77, -0.64], "surface Re": [-0.08, -0.19]}}, "dipole_of_the_free_adsorbate_debye": 2.09, "work_function_clean_and_covered_eV": [5.11, 4.69], "d_band_centre_of_the_clean_site_from_the_fermi_level_eV": {"Re": -0.39}, "other_relaxed_structures": [{"binding": "Its Al is bonded to 3 Re of the surface; its Cl is bonded to 1 Re of the surface.", "closest_bonds": ["adsorbate Al (which had bonds to 2 C and 1 Cl) to surface Re, 2.65 Å", "adsorbate Al (which had bonds to 2 C and 1 Cl) to surface Re, 2.65 Å"], "energy_from_the_same_zero_eV": -2.23}], "structure": {"about": "In Å, from the slab's nearest atom, with z along the outward normal.", "cell_ang": [[11.006, 0.0, 0.0], [-5.503, 9.532, 0.0], [0.0, 0.0, 28.0]], "adsorbate": ["Al 1.43 -0.65 2.07", "C -0.53 0.07 2.36", "H -0.63 1.13 2.61", "H -0.16 -0.39 3.31", "H -1.52 -0.39 2.30", "C 2.66 0.16 3.37", "H 3.71 -0.06 3.16", "H 2.43 -0.23 4.37", "H 2.54 1.25 3.39", "Cl 1.21 -2.86 2.51"], "nearest_atoms_of_the_slab": ["Re 0.00 0.00 0.00", "Re 1.43 -2.46 -0.05", "Re 2.85 -0.01 -0.12", "Re -2.72 -0.02 -0.15", "Re -1.33 2.37 -0.15", "Re -1.34 -2.43 -0.16", "Re 0.05 -4.81 -0.14", "Re 1.44 2.36 -0.14", "Re 2.82 -4.81 -0.14", "Re 5.55 -0.02 -0.13"]}}, "as_the_other_functionals_relaxed_it": {"rev-vdW-DF2": {"lattice_longer_by_percent": 0.5, "bond_from_its_Al_to_Re_ang": 2.63}, "vdW-DF2": {"lattice_longer_by_percent": 3.0, "binding": "Its Cl is bonded to 1 Re of the surface; its Al is bonded to 3 Re of the surface.", "bond_from_its_Cl_to_Re_ang": 2.69}}, "orbital_levels_from_the_vacuum_eV": {"about": "An empty level within 1.2 eV of the vacuum is left out.", "r²SCAN+rVV10": {"free_adsorbate": {"highest_filled": -6.88}}}, "runs_below": "They are those on the slab with its adsorbate, and any that ran out of memory. The references' had like inputs, and are left out with their warnings. The first steps were stopped after six on purpose, which the DFT code can call a failure.", "run_times": ["relaxations with a learned potential, and not DFT (74 atoms): 28 s on one shared H100.", "search for poses with the learned potential PET-MAD-S 1.6.0 and D3 (74 atoms): 520 s on 16 vCPUs (Intel Xeon).", "r²SCAN+rVV10 first steps from several poses in the DFT code, 4 runs (74 atoms): 348 to 1,086 s each on 8 vCPUs (AMD EPYC).", "r²SCAN+rVV10 relaxation, 5 runs (74 atoms): 69 to 1,438 s each on 8 vCPUs (AMD EPYC, Intel Xeon).", "run in the DFT code that needed more memory, 2 runs: 62 to 787 s each on 8 vCPUs (AMD EPYC, Intel Xeon).", "r²SCAN+rVV10 single point (74 atoms): 1,117 s on 16 vCPUs (Intel Xeon).", "r²SCAN+rVV10 single point, 2 runs (74 atoms): 278 to 627 s each on 8 vCPUs (AMD EPYC, Intel Xeon).", "rev-vdW-DF2 relaxation, 2 runs (74 atoms): 173 to 393 s each on 8 vCPUs (AMD EPYC).", "rev-vdW-DF2 single point, 2 runs (74 atoms): 97 to 133 s each on 8 vCPUs (AMD EPYC, Intel Xeon).", "vdW-DF2 relaxation, 2 runs (74 atoms): 615 to 632 s each on 8 vCPUs (AMD EPYC, Intel Xeon).", "vdW-DF2 single point, 2 runs (74 atoms): 104 to 133 s each on 8 vCPUs (AMD EPYC, Intel Xeon)."]}